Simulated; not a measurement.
{"formula": "W3MoS8", "space_group": "P-6m2", "property": "relaxed structure and formation energy", "method": {"name": "r²SCAN+rVV10", "program": "our DFT code", "known_error": "On layered crystals in our tests, it missed measured formation enthalpies by 0.08 eV per atom and volumes by 1.9% on average. Its competing phases and elements may have used one too. Put on one zero, their energies agreed within 0.13 meV per atom in nine of ten, but about one magnetic run in fifty ended in another state."}, "notes": ["A learned potential took the relaxation's first steps, and DFT finished it. No distortion of lower symmetry was looked for, except any that an order of spins or orbitals brings, so the crystal may be unstable against one.", "The values with spin–orbit coupling rest on a further run, with no atom moved. All the others leave it out. In our tests on six compounds, our DFT code and VASP differed by 0.01 eV per atom on average in the coupling's effect on the formation energy.", "The hull is built from a list of measured and predicted phases of these elements, in the same method. Most of those were relaxed by a learned potential and then loosely by DFT, which in a few left the potential's cell as it was.", "In our tests the cohesive energies of 22 transition metals missed by 0.4 eV per atom on average, and a compound carries its elements' errors in proportion.", "A label such as W1 counts that element's sites, in the structure's order.", "The formation energy is relative to bcc W, bcc Mo and orthorhombic S₈."], "caution": "Some of these results are doubtful; see the notes after them.", "structure": {"cell": {"a": 3.171, "c": 24.954}, "sites": [["W", "1a", 0, 0, 0], ["W", "2h", "1/3", "2/3", 0.2503], ["Mo", "1b", 0, 0, 0.5], ["S", "2g", 0, 0, 0.1877], ["S", "2g", 0, 0, 0.3129], ["S", "2h", "1/3", "2/3", 0.0626], ["S", "2h", "1/3", "2/3", 0.4376]], "relaxed_in": "r²SCAN+rVV10", "before_relaxation": {"source": "an ordered model of a disordered alloy, made by putting other elements into a structure from the Materials Project or the Crystallography Open Database and relaxing it with the learned potential PET-OMat", "space_group": "P-6m2", "cell": {"a": 3.186, "c": 28.119}, "sites": [["W", "1a", 0, 0, 0], ["W", "2h", "1/3", "2/3", 0.2508], ["Mo", "1b", 0, 0, 0.5], ["S", "2g", 0, 0, 0.1949], ["S", "2g", 0, 0, 0.3067], ["S", "2h", "1/3", "2/3", 0.0559], ["S", "2h", "1/3", "2/3", 0.4445]]}}, "values": {"formation_energy_eV_per_atom": -0.935, "energy_above_hull_meV_per_atom": 0, "cohesive_energy_eV_per_atom": 5.59, "band_gap_eV": 0.95, "gap_is_direct": false, "least_direct_gap_eV": 1.55, "density_g_per_cm3": 6.91, "volume_Å3_per_atom": 18.11, "magnetic_order": "none", "formation_energy_with_spin_orbit_eV_per_atom": -0.916, "band_gap_with_spin_orbit_eV": 0.93, "least_direct_gap_with_spin_orbit_eV": 1.37, "dimensions_of_bonding": 2, "is_polar": false, "nearest_neighbours_Å": {"Mo–S": 2.4, "W–S": 2.41}, "neighbours": {"W1 and W2": "6 S at 2.41 Å and 6 W at 3.17 Å [WS₆ trigonal prism]", "Mo": "6 S at 2.40 Å and 6 Mo at 3.17 Å [MoS₆ trigonal prism]", "S1, S2 and S3": "3 W at 2.41 Å", "S4": "3 Mo at 2.40 Å"}, "lowest_mixture_of_other_formulas": [{"formula": "WS2", "space_group": "P6_3/mmc", "share_of_atoms": 0.75, "formation_energy_eV_per_atom": -0.916, "structure_is_from": "the Materials Project"}, {"formula": "MoS2", "space_group": "P6_3/mmc", "share_of_atoms": 0.25, "formation_energy_eV_per_atom": -0.991, "structure_is_from": "the Materials Project"}], "energy_above_that_mixture_meV_per_atom": 0}, "measured": ["Measured on Mo0.25W0.75S2 (alloy, P63/mmc): band gap 2.27 eV (1 layer, 300 K, scanning tunnelling spectroscopy).", "Measured on Mo0.25W0.75S2 (alloy, P63/mmc): optical gap 1.9 eV (1 layer, reflectance contrast at room temperature)."], "notes_on_the_results": {"notes": ["Through its 6 S, each W shares edges with 6 W. Through its 6 S, Mo shares edges with 6 Mo.", "The strongest bonds, judged by their lengths, form layers, and the shortest contact between those is S–S at 3.61 Å.", "Another structure of this formula, one from the Materials Project in space group P3m1, lies 17 meV per atom above the crystal.", "No moments survive from a start with parallel spins.", "The band gap is indirect, from Γ to K. The least direct gap lies at K.", "At its size, the gap in r²SCAN+rVV10 is typically 20 to 40% too narrow, by our tests, and can be under half the real one."]}, "run_times": {"relaxation_and_ground_state": ["The learned potential PET-MAD, first guess at the structure, which DFT may not use (12 atoms): 10 s on 4 vCPUs (AMD EPYC).", "Our DFT code, r²SCAN+rVV10 single point, 2 runs (12 atoms): 8 s (64 k-points) and 10 s (49 k-points, spin-polarised) on 4 vCPUs (AMD EPYC).", "Our DFT code, r²SCAN+rVV10 relaxation (12 atoms, 49 k-points, 7 steps): 14 s on 4 vCPUs (AMD EPYC).", "Our DFT code, r²SCAN+rVV10 relaxation (12 atoms, 288 k-points, 2 steps): 10 s on 16 vCPUs (AMD EPYC).", "Our DFT code, r²SCAN+rVV10 single point with band energies (12 atoms, 200 k-points, bands at 91 k-points): 10 s on 16 vCPUs (AMD EPYC).", "Our DFT code, r²SCAN+rVV10 single point with band energies (12 atoms, 200 k-points, bands at 13 k-points): 17 s on 4 vCPUs (AMD EPYC).", "Our DFT code, r²SCAN+rVV10+SOC single point with band energies (12 atoms, 64 k-points, bands at 9 k-points): 9 s on 16 vCPUs (AMD EPYC).", "Together these used 12 vCPU-minutes."]}}